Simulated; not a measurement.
{"formula": "BeSiN2", "space_group": "Pna2_1", "property": "relaxed structure and ground state", "method": {"name": "OFR2", "program": "VASP 6.6.1", "in_general": "The crystal is relaxed with density functional theory in VASP, a plane-wave PAW code, using OFR2, a meta-GGA functional that takes the density's Laplacian in place of the orbitals' kinetic energy, with spin. DFT starts from a learned potential's guess (PET-MAD or PET-OMat) where that lies near the starting structure, and from the starting structure too where the guess goes far. A few collinear magnetic orders are tried wherever a moment survives, and the relaxation keeps the starting symmetry unless such an order lowers it. All this is at 0 K, for perfectly ordered crystals, without zero-point energy, spin–orbit coupling, a Hubbard U or long-range dispersion forces. VASP gives the energies, forces and stresses, and our own optimiser moves the atoms and the cell, with the stress corrected for the finite cutoff. In our tests 14 of 17 magnets with up to four atoms gave a result, for 4 to 38 core-hours each, and most larger ones hadn't after three hours on 16 CPUs. Its stress missed its energy's slope by enough to move the volumes of elemental H, Mn and Fe by 4 to 5%, and its forces on Zr were noisy by up to 0.08 eV/Å. Two elements that it doesn't take here converged in it to energies that seem too low by over 0.1 eV per atom, and a compound could do the same.", "caveats": ["In our tests this functional took one or more elements, which it isn't run on, to energies that seem too low by over 0.1 eV per atom. A compound could do the same."]}, "structure": {"cell": {"a": 4.984, "b": 5.758, "c": 4.692}, "sites": [["Be", "4a", 0.083, 0.1253, 0], ["Si", "4a", 0.085, 0.6251, -0.0003], ["N", "4a", 0.0842, 0.1273, 0.3785], ["N", "4a", 0.0795, 0.6228, 0.3744]], "relaxed_in": "OFR2", "starting_structure": "a measured one from the Crystallography Open Database", "before_relaxation": {"space_group": "Pna2_1", "cell": {"a": 4.977, "b": 5.747, "c": 4.674}, "sites": [["Be", "4a", 0.083, 0.125, 0], ["Si", "4a", 0.083, 0.625, 0], ["N", "4a", 0.083, 0.125, 0.376], ["N", "4a", 0.083, 0.625, 0.376]]}}, "values": {"volume_Å3_per_atom": 8.42, "density_g_per_cm3": 3.21, "formation_energy_eV_per_atom": -1.279, "band_gap_eV": 5.22, "least_direct_gap_eV": 5.37, "magnetic_order": "none"}, "measured": ["Measured at an unlisted temperature: a = 4.977 Å, b = 5.747 Å and c = 4.674 Å (Eckerlin, Zeitschrift für anorganische und allgemeine Chemie 353, 225, 1967; COD 1535904). The relaxed volume is 0.7% larger. In the measured cell, the relaxed fractional coordinates put every atom within 0.03 Å of its measured place."], "notes_on_the_results": {"notes": ["Relaxed BeSiN₂: space group Pna2_1, 16 atoms in the primitive cell, 8.42 Å³ per atom, 3.21 g/cm³", "Neighbours: Be has 4 N (1 at 1.76, 1 at 1.77 and 2 at 1.78 Å) [BeN₄ tetrahedron]. Si has 4 N (1 at 1.74, 2 at 1.75 and 1 at 1.76 Å) [SiN₄ tetrahedron]. N1 has 2 Si at 1.74 and 1.75 Å and 2 Be at 1.77 and 1.78 Å. N2 has 2 Si at 1.75 and 1.76 Å and 2 Be at 1.76 and 1.78 Å. The shortest Be–Si distance is 2.87 Å, Be–Be 2.88 Å and Si–Si 2.88 Å.", "Formation energy: −1.279 eV per atom, from hcp Be (space group P6_3/mmc), Si (space group Fd-3m) and N₂ molecules.", "Magnetism: no moments survive from a start with parallel spins.", "Band gap (OFR2): 5.22 eV, indirect, from Γ to a point near k = (0, 0.35, 0). The least direct gap is 5.37 eV, at a point near k = (0, 0.28, 0). Here k is in the reciprocal axes of the conventional cell."]}, "run_times": {"this_calculation": ["VASP, OFR2 single point, 2 runs (16 atoms): 87 s (36 k-points, spin-polarised, light settings) and 2.1 min (150 k-points) on 4 vCPUs (AMD EPYC).", "The learned potential PET-OMat, finite-difference Hessian to precondition DFT's relaxation (16 atoms): 13 s on 4 vCPUs (Intel Xeon).", "VASP, OFR2 relaxation (16 atoms, 36 k-points, 3 steps): 2.7 min on 4 vCPUs (AMD EPYC).", "VASP, OFR2 single point with band energies (16 atoms, 72 k-points, bands at 133 k-points): 5.2 min on 4 vCPUs (AMD EPYC).", "Together these used 47 vCPU-minutes."]}}